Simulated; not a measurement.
{"formula": "YCu2GaAl", "space_group": "Imm2", "property": "relaxed structure and formation energy", "method": {"name": "r²SCAN", "program": "dft", "known_error": "On alloys and other crystals with few anions or none in our tests, it missed measured formation enthalpies by 0.05 eV per atom and volumes by 1.5% on average. Its competing phases and elements may have used any of our builds. Put on one zero, their energies agreed within 0.13 meV per atom in nine of ten, but about one magnetic run in fifty ended in another state."}, "notes": ["A learned potential took the relaxation's first steps, and DFT finished it. No distortion of lower symmetry was looked for, except any that an order of spins or orbitals brings, so the crystal may be unstable against one.", "The hull is built from a list of measured and predicted phases of these elements, in the same method. Most of those were relaxed by a learned potential and then loosely by DFT, which in a few left the potential's cell as it was.", "In our tests the cohesive energies of 22 transition metals missed by 0.4 eV per atom on average, and a compound carries its elements' errors in proportion.", "The states at the Fermi level are averaged over about 0.1 eV.", "A label such as Cu1 counts that element's sites, in the structure's order.", "The formation energy is relative to hcp Y (ferromagnetic in r²SCAN, unlike the real metal; the moments lower that metal by about 40 meV per Y atom), fcc Cu, α-Ga and fcc Al.", "Our list of phases has no other structure of this formula, so none was compared."], "values": {"formation_energy_eV_per_atom": -0.431, "energy_above_hull_meV_per_atom": 74, "cohesive_energy_eV_per_atom": 4.1, "band_gap_eV": 0.0, "states_at_fermi_level_per_eV_per_atom": 0.48, "unenhanced_sommerfeld_coefficient_mJ_per_K2_per_mol_of_atoms": 1.14, "density_g_per_cm3": 6.11, "volume_Å3_per_atom": 17.0, "magnetic_order": "none", "dimensions_of_bonding": 3, "is_polar": true, "nearest_neighbours_Å": {"Cu–Ga": 2.36, "Cu–Al": 2.42, "Cu–Cu": 2.48, "Y–Ga": 3.07}, "neighbours": {"Y": "4 Ga at 3.07 Å, 8 Cu (4 at 3.08, 2 at 3.30 and 2 at 3.34 Å) and 4 Al (2 at 3.27 and 2 at 3.36 Å)", "Cu1": "1 Ga at 2.36 Å, 2 Al at 2.42 Å, 2 Cu at 2.48 Å and 4 Y at 3.08 Å", "Cu2": "2 Cu at 2.48 Å, 2 Ga at 2.48 Å, 4 Al at 2.84 Å and 4 Y (2 at 3.30 and 2 at 3.34 Å) [distorted cuboctahedron]", "Ga": "3 Cu (1 at 2.36 and 2 at 2.48 Å), 2 Al at 2.54 Å and 4 Y at 3.07 Å", "Al": "6 Cu (2 at 2.42 and 4 at 2.84 Å), 2 Ga at 2.54 Å and 4 Y (2 at 3.27 and 2 at 3.36 Å) [distorted cuboctahedron]"}, "shortest_distances_of_other_pairs_Å": {"Y–Y": 3.98, "Ga–Ga": 3.98, "Al–Al": 3.98}, "lowest_mixture_of_other_formulas": [{"formula": "YCu3Al2", "space_group": "Cmmm", "share_of_atoms": 0.6, "formation_energy_eV_per_atom": -0.445, "structure_is_by_analogy": true}, {"formula": "YCuGa2", "space_group": "Cmcm", "share_of_atoms": 0.4, "formation_energy_eV_per_atom": -0.596, "structure_is_by_analogy": true}], "energy_above_that_mixture_meV_per_atom": 74}, "structure": {"cell": {"a": 3.979, "b": 4.047, "c": 10.56}, "sites": [["Y", "2a", 0, 0, 0], ["Cu", "2a", 0, 0, 0.3869], ["Cu", "2b", 0, 0.5, 0.2511], ["Ga", "2a", 0, 0, 0.6108], ["Al", "2b", 0, 0.5, 0.7568]], "relaxed_in": "r²SCAN", "before_relaxation": {"source": "a calculated one from the Alexandria database", "space_group": "Imm2", "cell": {"a": 3.881, "b": 4.083, "c": 10.954}, "sites": [["Y", "2a", 0, 0, 0], ["Cu", "2a", 0, 0, 0.3926], ["Cu", "2b", 0, 0.5, 0.2567], ["Ga", "2a", 0, 0, 0.6116], ["Al", "2b", 0, 0.5, 0.7575]]}}, "notes_on_the_results": {"notes": ["No lower state came from starting with parallel or opposed spins."]}, "run_times": {"relaxation_and_ground_state": ["The learned potential PET-MAD, first guess at the structure, which DFT may not use (5 atoms): 11 s on 4 vCPUs (AMD EPYC).", "r²SCAN single point, 10 runs: from 8 s (5 atoms, 392 k-points, light settings) to 33 s (5 atoms, 432 k-points, spin-polarised, light settings) on 4 vCPUs (Intel Xeon), summing to 3.7 min.", "r²SCAN single point, 3 runs (10 atoms, spin-polarised, light settings): from 10 s (240 k-points) to 18 s (216 k-points) on 16 vCPUs, summing to 44 s.", "r²SCAN relaxation (5 atoms, 480 k-points, 6 steps): 46 s on 4 vCPUs (Intel Xeon).", "r²SCAN relaxation (5 atoms, 1,125 k-points, 5 steps): 18 s on 16 vCPUs (Intel Xeon).", "r²SCAN single point with band energies (5 atoms, 512 k-points, bands at 408 k-points): 51 s on 4 vCPUs (Intel Xeon).", "Together these used 38 vCPU-minutes."]}}